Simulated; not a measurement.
{"formula": "Hf2Ni6Pt", "space_group": "C2/m", "property": "optical response and colour of a metal", "method": {"name": "r²SCAN", "program": "dft", "known_error": "In our tests on 21 metals, its reflectance near 633 nm missed the measured one by 4 percentage points in the median, but by 19 to 28 in copper, TiN and AuAl₂, and in an earlier test by 38 in VN."}, "notes": ["The spectrum is that of independent particles, without local fields or spin–orbit coupling. The free electrons' damping isn't calculated, but taken as 0.1 eV. The transitions between bands are smeared by 0.1 eV, and their lifetimes, which would smooth peaks and dips, are left out.", "A reflectance is a flat surface's at normal incidence, and the colour is that of its mirror reflection in daylight. They and ε are means over polarisations. The film is free-standing and has that mean ε, and the sunlight is AM1.5G. The sphere is far smaller than the wavelength, and a value for a range is a mean over photon energy.", "The lowest plasmon is taken as the first energy at which ε₁ rises through zero with an ε₂ under 2, or under 5 if that zero is sharp. The strongest peak of energy loss can lie far higher. Over 8 eV ε₁ often grazes zero, so the plasmon can be many eV wide, and another zero could have counted. Its energy hasn't been tested against measurement."], "structure": {"cell": {"a": 4.603, "b": 8.556, "c": 6.304, "beta": 107.3}, "sites": [["Hf", "4i", 0.3806, 0, 0.7202], ["Ni", "4e", 0.25, 0.25, 0], ["Ni", "8j", 0.1394, 0.1692, 0.3487], ["Pt", "2a", 0, 0, 0]], "relaxed_in": "r²SCAN", "starting_structure": "a calculated one, made by putting other elements into a structure from the Materials Project or the Crystallography Open Database and relaxing it with the learned potential PET-OMat"}, "values": {"unscreened_plasma_energy_of_free_electrons_eV": 3.48, "least_unscreened_plasma_energy_over_polarisations_eV": 3.2, "polarisation_of_plasmon_and_onset": "in the direction in which the crystal conducts best", "lowest_plasmon_eV": 13.85, "interband_onset_eV": null, "reflectance_percent": {"450 nm": 56, "550 nm": 56, "633 nm": 58, "650 nm": 59}, "permittivity_at_633_nm": {"ε1": -2.4, "ε2": 24}, "interband_ε2": {"0.5 eV": 89, "0.75 eV": 57, "1 eV": 40, "1.25 eV": 36, "1.5 eV": 32, "2 eV": 23, "3 eV": 17, "5 eV": 8.1}, "plasmonic_quality_−ε1/ε2_at_633_nm": 0.1, "colour_CIELAB": {"L*": 80, "a*": 2, "b*": 0, "C*": 2}, "sunlight_absorbed_by_an_opaque_piece_percent": 38, "daylight_through_a_10_nm_film_percent": 20, "width_of_hyperbolic_range_eV": 0.0, "absorption_of_a_small_sphere_in_water_um2_per_um3": {"400 to 700 nm": 13, "700 to 1350 nm": 4.3}, "mean_interband_ε2_from_800_to_2500_nm": 47}, "ground_state": {"method": "r²SCAN", "program": "dft", "energy_above_hull_meV_per_atom": 81, "magnetic_order": "none"}, "notes_on_the_results": {"notes": ["The free electrons' plasma energy is 3.48 eV (3.8 at 17° from c, 3.5 at 34° from a and 3.2 along b). The plasmon is given for light polarised in the direction in which the crystal conducts best. That polarisation's ε₁ first rises through zero at 9.65 eV, but with an ε₂ of 2.8 that is too damped to count as a plasmon. With such a loss a zero counts only if its width is under a fifth of its energy, and this one's width is 5.14 eV. The lowest zero that is sharp, or has little loss, is the plasmon at 13.85 eV.", "For light polarised in the direction in which the crystal conducts best, the ε₂ of the transitions between bands is already over 1 at 0.3 eV, the lowest energy that is looked at, so no onset is given. A clear window, in which it stays under 1 just above the plasmon, is looked for only where the plasmon lies under 5 eV.", "At 633 nm, depending on the polarisation, the reflectance runs from 57 to 60%, a contrast of 2 points by the unrounded values.", "The absorption of a small sphere of it in water has no strong, clear peak between 0.5 and 5 eV, but rises to 66 μm² per μm³ by 5 eV. The sphere's plasmon needs ε₁ near −3.5 and a small ε₂.", "From 0.79 eV to 1.51 eV, ε₁ is negative for one polarisation and positive for another, and that is the widest of several such stretches. But to count as hyperbolic it has to be larger in size than ε₂ in both, and no such range is 0.05 eV wide. Within that stretch it comes nearest at 1.12 eV, where ε is −21 + 33i perpendicular to the ab plane and 9.6 + 42i along b."]}, "run_times": {"this_property": ["r²SCAN single point with independent-particle optics (9 atoms, 600 k-points, 300-point k-mesh for the optics, 174 bands, k·p interpolation between the k-points): 73 s on 16 vCPUs (AMD EPYC)."]}}